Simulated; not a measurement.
{"formula": "Ga2Si2O7", "space_group": "C2/m", "property": "effective masses", "method": {"name": "r²SCAN without spin–orbit coupling or phonons, as the bare bands' conductivity masses, averaged over each edge's carriers at 300 K", "program": "The DFT code and BoltzTraP2 26.3.1", "known_error": "We have no test on bands as narrow as its holes', whose masses depend strongly on the functional, and whose real carriers often hop as small polarons, while in our tests the electrons' masses of 12 semiconductors were 8% off HSE06's."}, "notes": ["A carrier's mass is the harmonic mean over directions.", "The distance to the next band is the least at one k-point, among the states within 0.1 eV of the edge.", "The remaining notes are on the crystal's structure and ground state.", "The gap in r²SCAN is typically 20 to 30% too narrow, by our tests."], "values": {"electron_mass_mₑ": 0.41, "electron_masses_by_direction_mₑ": {"at 14° from the normal to the bc plane": 0.38, "along b": 0.39, "at 14° from c": 0.46}, "electron_density_of_states_mass_mₑ": 0.4, "effective_density_of_conduction_states_at_300_K_per_cm3": 6.4e+18, "conduction_bottom_at": "Γ", "distance_to_the_next_conduction_band_eV": 2.92, "hole_mass_mₑ": 3.5, "hole_masses_by_direction_mₑ": {"at 3° from a": 1.8, "at 3° from the normal to the ab plane": 6.2, "along b": 7.1}, "hole_density_of_states_mass_mₑ": 5.8, "effective_density_of_valence_states_at_300_K_per_cm3": 3.5e+20, "valence_top_at": "Γ", "distance_to_the_next_valence_band_eV": 0.0}, "structure": {"cell": {"a": 6.279, "b": 8.074, "c": 4.669, "beta": 105.13}, "sites": [["Ga", "4g", 0, 0.3111, 0], ["Si", "4i", 0.2248, 0, 0.4043], ["O", "2c", 0, 0, 0.5], ["O", "4i", 0.4077, 0, 0.7284], ["O", "8j", 0.2305, 0.1667, 0.2092]], "relaxed_in": "r²SCAN", "starting_structure": "a calculated one from the Alexandria database"}, "ground_state": {"method": "r²SCAN", "program": "dft", "energy_above_hull_meV_per_atom": 60, "magnetic_order": "none"}, "notes_on_the_results": {"notes": ["The remaining notes are on the crystal's structure and ground state.", "Another structure of this formula, one from Alexandria in space group P2_1/c, lies 28 meV per atom below the crystal."]}, "run_times": {"this_property": ["r²SCAN single point with band energies (11 atoms, 80 k-points, bands at 149 k-points): 11 s on 4 vCPUs (AMD EPYC).", "r²SCAN single point with band energies, 4 runs (11 atoms, 80 k-points): from 5 s (bands at 320 k-points) to 10 s (bands at 292 k-points) on 16 vCPUs (AMD EPYC), summing to 28 s.", "BoltzTraP2, band interpolation and Boltzmann transport (11 atoms, 5 bands, 679 irreducible k-points): 14 s on 4 vCPUs (AMD EPYC).", "Together these used 9.1 vCPU-minutes."]}}